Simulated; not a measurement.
{"formula": "TiMo3N4", "space_group": "Pm-3m", "property": "orbital make-up of the electronic states", "method": {"name": "r²SCAN, with Löwdin's projections of the states", "program": "our DFT code", "known_error": "In our tests on 61 crystals, our DFT code and VASP agreed within 0.05 eV on a centre and 1 point on a share nine times in ten, but another choice of orbitals often changes a share by 10 to 60% of itself, and typically moves a centre by 0.1 eV, or by 0.3 for an early metal's d and 0.7 for a metal's p."}, "notes": ["Our DFT code projects the states on free atoms' orbitals, made orthogonal by Löwdin's method, and our own script averages over energy, so counts and shares are approximate.", "A shell's centre is the mean energy of the middle 80% of its filled states, over all its element's atoms, and its marks are the means around their 10% and 90% points. Its count includes its share of the bonds, so a formally empty shell has one too.", "What a shell has below the lowest energy that is counted, as in the 2s bands of N, O and F, is left out, so its count can be short.", "Energies are from the Fermi level, and states are counted down to −12 eV. A shell may have gaps between its marks, so its centre is a mean and needn't be a level. Weight in a distant band can pull a mark far out, and the centre too.", "Densities of states are of both spins, and are converged to about 5%, except beside narrow peaks and in dips. Those at the Fermi level are averaged over about 0.1 eV, so beside a steep edge they take in its tail.", "The rest of the states lies in shells that aren't named, such as most elements' outer s, or in no orbital, as between the atoms. Most metals' empty p shells aren't projected on, so their neighbours' counts and shares take in part of that weight."], "caution": "The crystal's structure or ground state is in some doubt; see the notes after the results.", "values": {"filled_shells": {"Ti 3d": {"electrons_per_atom": 2.5, "centre_eV": -3.94, "lower_mark_eV": -7.1, "upper_mark_eV": -0.4}, "Mo 4d": {"electrons_per_atom": 4.5, "centre_eV": -4.07, "lower_mark_eV": -7.7, "upper_mark_eV": -0.5}, "N 2p": {"electrons_per_atom": 4.1, "centre_eV": -6.21, "lower_mark_eV": -8.0, "upper_mark_eV": -2.8}}, "states_at_the_fermi_level_per_eV_per_atom": 0.55, "mean_states_per_eV_per_atom_in_ranges_from_the_fermi_level": {"−1.5 to 0 eV": 0.5, "−0.3 to 0 eV": 0.55, "0 to 0.3 eV": 0.54, "0 to 1.5 eV": 0.8}, "shares_at_the_fermi_level_percent": {"Mo 4d": 66, "N 2p": 16, "Ti 3d": 15, "the rest": 3}, "states_at_the_fermi_level_per_eV_per_atom_of_its_element": {"Ti 3d": 0.65, "Mo 4d": 0.97, "N 2p": 0.17}}, "structure": {"cell": {"a": 4.32}, "sites": [["Ti", "1a", 0, 0, 0], ["Mo", "3c", 0, 0.5, 0.5], ["N", "1b", 0.5, 0.5, 0.5], ["N", "3d", 0.5, 0, 0]], "relaxed_in": "r²SCAN", "starting_structure": "an ordered model of a disordered alloy, made by putting other elements into a structure from the Materials Project or the Crystallography Open Database and relaxing it with the learned potential PET-OMat"}, "ground_state": {"method": "r²SCAN", "program": "our DFT code", "energy_above_hull_meV_per_atom": 311, "magnetic_order": "ferrimagnetic"}, "notes_on_the_results": {"notes": ["Within 1.5 eV of the Fermi level the density of states, per eV and atom and averaged over about 0.1 eV, is highest (1.30) at the upper end of that range. Within 1.5 eV of the Fermi level it is lowest (0.37) at the lower end of that range.", "The remaining notes are on the crystal's structure and ground state.", "Only some starts reach its moments, and DFT often gives such a metal moments that the real one lacks, so this one's may not be real."]}, "run_times": {"this_property": ["Our DFT code, r²SCAN single point with density of states, 2 runs (8 atoms, 8×8×8 k-mesh, 15×15×15 k-mesh for the density of states, spin-polarised): 19 to 28 s each on 16 vCPUs (AMD EPYC)."]}}